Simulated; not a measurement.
{"formula": "BaGdAgTe2Se", "space_group": "Cmcm", "property": "Mössbauer parameters", "of": {"nucleus": "155Gd"}, "method": {"name": "r²SCAN+rVV10", "program": "dft", "known_error": "In our tests its isomer shifts missed 17 measured ones by 0.02 mm/s on average, of a range of 0.7."}, "notes": ["The parameters are for atoms at rest. Velocities are for the γ ray of 86.5 keV. The coupling is eQVzz, for the ground level's tabulated quadrupole moment Q of +1270 mb (Stone, IAEA, INDC(NDS)-0833, 2021).", "The isomer shift is against a source in SmPd₃, from the density at the nucleus by a straight line that is fitted to the measured shifts of 17 sites. Thirteen of those sites are in closely related silicides, and none is in an oxide. In our tests on three metals, Vzz was 0.4 to 1.6 times the measured one.", "Spin–orbit coupling is left out, which can move the gradients at and beside Gd and Te. In our tests it moved some heavy elements' by next to nothing, and Bi's in Bi₂Se₃ by over half.", "The gradients are those of the magnetic state, whose order, uneven filling of the orbitals or slight distortion can give a site a gradient or an asymmetry that the structure's symmetry forbids.", "Where the asymmetry is near 1, the signs and Vzz's axis say little.", "The remaining notes are on the crystal's structure and ground state.", "Without spin–orbit coupling, a narrow gap in r²SCAN+rVV10 of a compound of Sb, Te, Hg or Tl can be too wide as well as too narrow.", "With spin–orbit coupling a gap in r²SCAN+rVV10 is usually too narrow, so it needn't be nearer the real one than the gap without.", "r²SCAN+rVV10 can choose the wrong magnetic order, or give one to a crystal that really has none."], "caution": "The crystal's structure or ground state is in some doubt; see the notes after the results.", "structure": {"cell": {"a": 4.47, "b": 14.803, "c": 10.985}, "sites": [["Ag", "4c", 0, 0.4738, 0.25], ["Ba", "4c", 0, 0.7372, 0.25], ["Gd", "4a", 0, 0, 0], ["Te", "8f", 0, 0.3575, 0.0526], ["Se", "4c", 0, 0.0735, 0.25]], "relaxed_in": "r²SCAN+rVV10", "starting_structure": "a calculated one from the Open Quantum Materials Database"}, "values": {"sites": {"Gd": {"isomer_shift_mm_per_s": 0.57, "quadrupole_coupling_mm_per_s": -1.28, "Vzz_1e21_V_per_m2": -2.9, "asymmetry": 0.94, "Vzz_axis": "at 34° to its shortest bond (to Se)"}}}, "ground_state": {"method": "r²SCAN+rVV10", "program": "dft", "energy_above_hull_meV_per_atom": 1, "magnetic_order": "antiferromagnetic", "kind_of_order_is_decided_in_this_method": false}, "notes_on_the_results": {"notes": ["No hyperfine field is given, since in our tests at Eu and Gd its contact part was 3 to 8 times the whole measured field.", "The remaining notes are on the crystal's structure and ground state.", "The magnetic order is undecided, since the lowest states are too close to rank with confidence.", "The gap depends on the order: in r²SCAN+rVV10 and on the same k-points, another state, with a net moment of 7.0 μB per formula unit, has a gap that is 0.22 eV narrower.", "The ground state's band edges weren't searched for again with spin–orbit coupling, so its gap with that may be too wide."]}, "run_times": {"this_property": ["r²SCAN+rVV10 single point with electric field gradients (24 atoms, 90 k-points, spin-polarised): 2.5 min on 16 vCPUs (Intel Xeon)."]}}